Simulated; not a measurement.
{"formula": "Fe2N", "space_group": "P-31m", "property": "dilute substitutional solute", "of": {"solute": "Al"}, "method": {"name": "r²SCAN supercell, relaxed in a fixed cell and corrected for its strain", "program": "dft", "known_error": "In pure non-magnetic metals, plain r²SCAN missed 22 measured heats of solution by 0.13 eV on average and up to 0.5, 32 changes of volume by 0.6 Å³ and up to 3.8, with transition metals' the worst, and 18 bindings with a vacancy by 0.07 eV and up to 0.2, and all three heats at saturation were 0.3 to 0.7 eV too high; no compound was checked; no magnet was checked in this functional."}, "notes": ["One atom of Al took the place of one of Fe or N in a ferrimagnetic supercell of 72 atoms that repeats every 9.5 Å, and the atoms were relaxed in the fixed cell. Each of four unlike sites was calculated.", "An element's sites are numbered in the order in which the structure lists them.", "The remaining notes are on the crystal's structure and ground state.", "r²SCAN can give a metal moments that are too large, or that the real one lacks, and can choose the wrong order."], "caution": "The crystal's structure or ground state is in some doubt; see the notes after the results.", "structure": {"cell": {"a": 4.902, "c": 4.362}, "sites": [["Fe", "6k", 0.3426, 0, 0.2384], ["N", "1a", 0, 0, 0], ["N", "2d", "1/3", "2/3", 0.5]], "relaxed_in": "r²SCAN", "starting_structure": "a calculated one from the Materials Project"}, "values": {"replaces": "Fe", "heat_of_solution_from_its_element_eV": -0.65, "chemical_potential_of_the_replaced_atom_for_that_heat_from_its_element_eV": -0.04, "heat_of_solution_at_saturation_eV": 2.35, "change_of_volume_Å3_per_solute_atom": 2.4}, "ground_state": {"method": "r²SCAN", "program": "dft", "energy_above_hull_meV_per_atom": 108, "magnetic_order": "ferrimagnetic", "kind_of_order_is_decided_in_this_method": false}, "notes_on_the_results": {"notes": ["Its heat of solution on Fe is −0.65 eV, counted from fcc Al (space group Fm-3m), so dissolving it gives off heat. By these energies the host lies above a mixture of other phases, and so can't grow in equilibrium. The conditions that those would set stand in for its growth, with a chemical potential, counted from the element at 0 K, of −0.04 eV for Fe. Those conditions are richer in its gas than 1 bar at 1000 K, so that limit isn't kept here. The heat would be −0.49 eV on Fe, 2.08 eV on N1 and 2.27 eV on N2. At saturation the heat on Fe is 2.35 eV, with chemical potentials, counted from the elements at 0 K, of −3.00 eV for Al and −0.04 eV for Fe, in equilibrium with solid Fe₈N from the Materials Project, solid FeN from the Materials Project and solid AlN from the Materials Project. The higher the heat at saturation, the less dissolves. The host lies 108 meV per atom above its competing phases of other formulas, and is taken as level with them for the chemical potentials, which is a convention: setting them by the host and some of those phases could move a heat by many times that much.", "With the Al on Fe, relaxing moves the nearest atoms: 3 N by 0.02 Å inwards on average. The Al ends 0.03 Å off the site, and as nearest neighbours has 3 N at 1.92 to 1.95 Å. By the cell's stress and the host's bulk modulus, each atom of Al would swell the crystal by 2.4 Å³, or 24% of a mean atom's volume. The Al has next to no moment. It changes the crystal's net moment by +3.60 μB.", "On Fe the Al would change the volume by +1.1 Å³, and has 3 N at 1.90 to 1.96 Å. On N1 it would change the volume by +11.7 Å³, ends 0.68 Å off the site, and has 6 Fe at 2.22 to 2.46 Å. On N2 it would change the volume by +12.3 Å³, ends 0.81 Å off the site, and has 6 Fe at 2.15 to 2.55 Å.", "No site between the atoms was calculated. Each cell was relaxed again after the Al had been pushed 0.3 Å off its place, so that no symmetry could hold it. That lowered the cell's energy by 0.17 eV for the lone Al on N1 and 0.34 eV for the lone Al on N2, and the results above are for those forms. A lower form may still have been missed. Zero-point motion and the entropy of vibrations are left out.", "The remaining notes are on the crystal's structure and ground state.", "The magnetic order is undecided, since the lowest states are too close to rank with confidence.", "In its magnetic order, a distortion strains the crystal by up to 2.9% and shifts atoms by up to 0.07 Å, which is averaged out in the structure that is given."]}, "run_times": {"this_property": ["Choice of a supercell: 3 s on 16 vCPUs (AMD EPYC).", "r²SCAN single point, 9 runs (spin-polarised): from 16 s (9 atoms, 1,536 k-points) to 17 min (72 atoms, 192 k-points) on 16 vCPUs, summing to 55 min.", "r²SCAN relaxation in a fixed cell, 14 runs (72 atoms, 3×3×3 k-mesh, spin-polarised): from 60 s to 12 min (both of those: 6 steps) on 16 vCPUs, summing to 73 min.", "Together these used 34 vCPU-hours.", "Its runs, timed or not, include those on the perfect crystal, but not any shared ones behind its elements' energies and its competing phases."]}}